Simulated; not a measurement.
{"formula": "Cs2NaTlF6", "space_group": "Fm-3m", "property": "refractive index and optical absorption", "method": {"name": "r²SCAN by independent particles, moved to HSE06's gap, without excitons, local fields, phonons or spin–orbit coupling", "program": "dft", "known_error": "In our tests on 54 crystals with direct gaps over 1.2 eV, it missed the refractive index measured below the gap by 3% on average, while Abbe numbers were about a quarter too high, and absorption near the edge was often only half the measured."}, "notes": ["If p, d or f levels of Tl form a band edge, spin–orbit coupling mixes them, which can brighten a weak or forbidden transition, though not one that parity forbids.", "The onsets rest on HSE06's gap, which is too narrow in such halides, and leave out excitons, which lower a real edge and so take back part of that error. In our tests on five, that gap lay from 1.5 eV under the measured edge of absorption to 0.3 above it.", "The remaining notes are on the crystal's structure and ground state.", "The gap of a halide in r²SCAN is typically 25 to 35% too narrow, by our tests."], "structure": {"cell": {"a": 8.99}, "sites": [["Cs", "8c", 0.25, 0.25, 0.25], ["Na", "4a", 0, 0, 0], ["Tl", "4b", 0.5, 0.5, 0.5], ["F", "24e", 0.2576, 0, 0]], "relaxed_in": "r²SCAN", "starting_structure": "a calculated one from the Materials Project"}, "values": {"refractive_index_at_long_wavelengths": 1.55, "electronic_permittivity": 2.4, "refractive_index_at_589_nm": 1.56, "abbe_number": 59, "onset_of_direct_absorption_at_1_per_μm_eV": 6.05, "onset_above_band_gap_eV": 0.39, "onset_of_direct_absorption_at_10_per_μm_eV": 6.36, "direct_absorption_at_589_nm_per_μm": 0, "efficiency_of_an_ideal_solar_cell_0.5_μm_thick_by_direct_absorption_percent": 0.0}, "ground_state": {"method": "r²SCAN", "program": "dft", "energy_above_hull_meV_per_atom": 0, "magnetic_order": "none"}, "notes_on_the_results": {"notes": ["Every transition is moved up by 1.26 eV, which makes the least direct gap 5.66 eV, as in HSE06. That is also its band gap.", "The transition across r²SCAN's least direct gap, at Γ, is forbidden or nearly so: its Kane energy 2|p|²/m is under 0.01 eV. The first transition at that point whose mean Kane energy is 1 eV or more lies 0.40 eV higher.", "Direct absorption that is under 1 per μm, but can still matter in a thick piece, begins at the least direct gap of 5.66 eV.", "Up to 13 eV, the mean ε₂, smoothed, has peaks of 1.4 at 6.9 eV, 2.8 at 8.3 eV and 2.2 at 11.7 eV."]}, "run_times": {"this_property": ["HSE06 single point with band energies (10 atoms, 3×3×3 k-mesh, bands at 3 k-points): 10 s on 16 vCPUs (AMD EPYC).", "r²SCAN single point with independent-particle optics, 2 runs (10 atoms, 5×5×5 k-mesh): 6 s (1 k-point for the optics, 20 empty bands) and 52 s (37 empty bands) on 4 vCPUs (AMD EPYC).", "Together these used 6.5 vCPU-minutes."]}}